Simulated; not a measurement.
{"series": "Knocking F, kicked with any ligands of its own, off bare TiN(100), along the normal, after a modification (added F)", "what_changes": "the coverage, and with it the site", "about": "These values are gathered from the members' own records, and the series may have further members that aren't given here. A pair of members is compared in the methods that have both. The methods disagree on it if two put it in opposite orders, each by more than any stated margin, and it's otherwise too close to tell if one is within that margin. Signs are counted likewise. A percentage is null where the mean size is within the margin. Agreement between methods doesn't show that they're right.", "quantities": [{"quantity": "the least kick that takes it off, in eV", "methods_and_checks": ["Molecular dynamics in r²SCAN in VASP, on few k-points, with each threshold found to within 3%. Where surfaces are compared, each has one site, chosen for its few bonds to the host, and beside a foreign atom if any is. It needn't be the easiest site. A group's atoms all get the same velocity, and the threshold for a recoil of just one of them could be quite different. A sample was searched again in other functionals. Three thresholds in r²SCAN were checked against electron-beam damage. A threshold's largest part is the energy to free an atom, which was checked by 24 elements' cohesive energies, without zero-point or spin–orbit terms. In r²SCAN those are a mean of 0.36 eV (6%) off, and the differences between elements 0.51 eV (25%), of which 94% have the right sign. The three thresholds meet the marks that were set beforehand, and those differences miss theirs, of 20%. Neither check has a surface of this sort, so it's unchecked."], "members": [{"member": "1 in the cell, or 1.4 per nm²: F from atom 64, with 1 bond to Ti", "note": "Its own record lists doubts.", "r²SCAN": 6.2}, {"member": "2 in the cell, or 2.8 per nm²: F from atom 64, with 1 bond to Ti", "note": "Its own record lists doubts.", "r²SCAN": 6.21, "PBEsol": 6.21, "RPBE": 5.91}, {"member": "4 in the cell, or 5.6 per nm²: F from atom 64, with 1 bond to Ti", "note": "Its own record lists doubts.", "r²SCAN": 6.34}, {"member": "6 in the cell, or 8.4 per nm²: F from atom 53, with 1 bond to Ti", "r²SCAN": 6.32}, {"member": "8 in the cell, or 11.2 per nm²: F from atom 48, with 1 bond to Ti", "r²SCAN": 6.28}, {"member": "12 in the cell, or 16.8 per nm²: F from atom 42, with 1 bond to Ti", "note": "The modifier has parted the slab's top layers from the rest. Its own record lists doubts.", "r²SCAN": 5.81}, {"member": "16 in the cell, or 22.4 per nm²: F from atom 43, with 1 bond to Ti", "note": "The modifier has parted the slab's top layers from the rest.", "r²SCAN": 5.77}]}, {"quantity": "the frozen removal energy, in eV", "methods_and_checks": ["In VASP, on few k-points. The energy to take the kicked atoms far away with every atom frozen, theirs and the slab's, as single points on the r²SCAN structure. The slab and the free atoms are each neutral, and each the lowest that a few starting spins led to. The other methods start from r²SCAN's electronic states, and only rVV10 has long-range dispersion. Nothing relaxes, so it's more than a desorption energy. It can't be measured."], "members": [{"member": "1 in the cell, or 1.4 per nm²: F from atom 64, with 1 bond to Ti", "note": "Its own record lists doubts.", "r²SCAN": 6.12, "r²SCAN+rVV10": 6.16, "PBEsol": 6.26, "RPBE": 5.75}, {"member": "2 in the cell, or 2.8 per nm²: F from atom 64, with 1 bond to Ti", "note": "Its own record lists doubts.", "r²SCAN": 6.11, "r²SCAN+rVV10": 6.16, "PBEsol": 6.26, "RPBE": 5.75}, {"member": "4 in the cell, or 5.6 per nm²: F from atom 64, with 1 bond to Ti", "note": "Its own record lists doubts.", "r²SCAN": 6.03, "r²SCAN+rVV10": 6.09, "PBEsol": 6.2, "RPBE": 5.67}, {"member": "6 in the cell, or 8.4 per nm²: F from atom 53, with 1 bond to Ti", "r²SCAN": 5.78, "r²SCAN+rVV10": 5.86, "PBEsol": 6.04, "RPBE": 5.44}, {"member": "8 in the cell, or 11.2 per nm²: F from atom 48, with 1 bond to Ti", "r²SCAN": 5.57, "r²SCAN+rVV10": 5.68, "PBEsol": 5.83, "RPBE": 5.21}, {"member": "12 in the cell, or 16.8 per nm²: F from atom 42, with 1 bond to Ti", "note": "Its own record lists doubts.", "r²SCAN": 5.58, "r²SCAN+rVV10": 5.65, "PBEsol": 5.72, "RPBE": 5.17}, {"member": "16 in the cell, or 22.4 per nm²: F from atom 43, with 1 bond to Ti", "r²SCAN": 5.32, "r²SCAN+rVV10": 5.42, "PBEsol": 5.49, "RPBE": 4.88}], "agreement": {"margin": 0.1, "all methods": {"on_each_member's_sign": {"agree": 7, "disagree": 0}, "on_each_pair's_order": {"agree": 17, "disagree": 0, "too_close_to_tell": 4}}, "r²SCAN+rVV10 against r²SCAN": {"on_each_member's_sign": {"agree": 7, "disagree": 0}, "on_each_pair's_order": {"agree": 17, "disagree": 0, "too_close_to_tell": 4}, "mean_difference": 0.0729, "mean_absolute_difference_as_percent_of_the_mean_size": 1.3, "mean_absolute_difference_in_changes_between_members_as_percent_of_their_mean_size": 8.4}, "PBEsol against r²SCAN": {"on_each_member's_sign": {"agree": 7, "disagree": 0}, "on_each_pair's_order": {"agree": 17, "disagree": 0, "too_close_to_tell": 4}, "mean_difference": 0.184, "mean_absolute_difference_as_percent_of_the_mean_size": 3.2, "mean_absolute_difference_in_changes_between_members_as_percent_of_their_mean_size": 15.8}, "RPBE against r²SCAN": {"on_each_member's_sign": {"agree": 7, "disagree": 0}, "on_each_pair's_order": {"agree": 17, "disagree": 0, "too_close_to_tell": 4}, "mean_difference": -0.377, "mean_absolute_difference_as_percent_of_the_mean_size": 6.5, "mean_absolute_difference_in_changes_between_members_as_percent_of_their_mean_size": 10.4}}}]}